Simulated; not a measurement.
{"formula": "Y5HfSb6", "space_group": "C2/m", "property": "optical response and colour of a metal", "method": {"name": "r²SCAN+rVV10", "program": "dft", "known_error": "In our tests on 21 metals, its reflectance near 633 nm missed the measured one by 4 percentage points in the median, but by 19 to 28 in copper, TiN and AuAl₂, and in an earlier test by 38 in VN."}, "notes": ["The spectrum is that of independent particles, without local fields or spin–orbit coupling. The free electrons' damping isn't calculated, but taken as 0.1 eV. The transitions between bands are smeared by 0.1 eV, and their lifetimes, which would smooth peaks and dips, are left out.", "A reflectance is a flat surface's at normal incidence, and the colour is that of its mirror reflection in daylight. They and ε are means over polarisations. The film is free-standing and has that mean ε, and the sunlight is AM1.5G. The sphere is far smaller than the wavelength, and a value for a range is a mean over photon energy.", "The lowest plasmon is taken as the first energy at which ε₁ rises through zero with an ε₂ under 2, or under 5 if that zero is sharp. The strongest peak of energy loss can lie far higher. Over 8 eV ε₁ often grazes zero, so the plasmon can be many eV wide, and another zero could have counted. Its energy hasn't been tested against measurement."], "structure": {"cell": {"a": 7.469, "b": 12.949, "c": 7.472, "beta": 109.49}, "sites": [["Y", "2a", 0, 0, 0], ["Y", "4g", 0, 0.3285, 0], ["Y", "4h", 0, 0.1651, 0.5], ["Hf", "2d", 0, 0.5, 0.5], ["Sb", "4i", 0.2608, 0, 0.7465], ["Sb", "8j", 0.2414, 0.3386, 0.7419]], "relaxed_in": "r²SCAN+rVV10", "starting_structure": "a calculated one from the Alexandria database"}, "values": {"unscreened_plasma_energy_of_free_electrons_eV": 3.09, "least_unscreened_plasma_energy_over_polarisations_eV": 2.99, "polarisation_of_plasmon_and_onset": "none, as they are those of the mean ε", "lowest_plasmon_eV": 15.27, "interband_onset_eV": null, "reflectance_percent": {"450 nm": 40, "550 nm": 42, "633 nm": 42, "650 nm": 41}, "permittivity_at_633_nm": {"ε1": 9.9, "ε2": 13}, "interband_ε2": {"0.5 eV": 3.5, "0.75 eV": 5.2, "1 eV": 8.5, "1.25 eV": 8.8, "1.5 eV": 9.8, "2 eV": 13, "3 eV": 12, "5 eV": 11}, "colour_CIELAB": {"L*": 71, "a*": -1, "b*": 2, "C*": 2}, "sunlight_absorbed_by_an_opaque_piece_percent": 60, "daylight_through_a_10_nm_film_percent": 31, "width_of_hyperbolic_range_eV": 0.0, "absorption_of_a_small_sphere_in_water_um2_per_um3": {"400 to 700 nm": 13, "700 to 1350 nm": 5.1}, "mean_interband_ε2_from_800_to_2500_nm": 7.3}, "ground_state": {"method": "r²SCAN+rVV10", "program": "dft", "energy_above_hull_meV_per_atom": 27, "magnetic_order": "none"}, "notes_on_the_results": {"notes": ["The free electrons' plasma energy is 3.09 eV (3.2 at 37° from a, 3.1 at 18° from c and 3.0 along b). The mean ε₁ first rises through zero at 0.74 eV, but with an ε₂ of 7.4 that is too damped to count as a plasmon. The lowest zero that is sharp, or has little loss, is the plasmon at 15.27 eV.", "Up to 8 eV, the mean ε₂ of the transitions between bands has local peaks of 14 at 2.2 eV and 7.8 at 7.2 eV. It is already over 1 at 0.3 eV, the lowest energy that is looked at, so no onset is given. A clear window, in which it stays under 1 just above the plasmon, is looked for only where the plasmon lies under 5 eV.", "Between 0.5 and 5 eV, a small sphere of it in water absorbs with its most prominent peak at 0.69 eV, where its cross-section for each volume is 9.7 μm² per μm³ and ε is −1.9 + 7.0i for the polarisation that absorbs most. By 5 eV that cross-section has risen further, to 47. The sphere's plasmon needs ε₁ near −3.5 and a small ε₂.", "From 4.86 eV to 4.97 eV, ε₁ is negative for one polarisation and positive for another. But to count as hyperbolic it has to be larger in size than ε₂ in both, and no such range is 0.05 eV wide. Within that stretch it comes nearest at 4.91 eV, where ε is −0.37 + 11i at 23° from c and 0.38 + 11i along b."]}, "run_times": {"this_property": ["r²SCAN+rVV10 single point with independent-particle optics (12 atoms, 192 k-points, 48-point k-mesh for the optics, 211 bands, k·p interpolation between the k-points): 61 s on 16 vCPUs (AMD EPYC)."]}}